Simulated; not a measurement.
{"formula": "WRu3", "space_group": "Pmm2", "property": "surface energy and work function", "of": {"face": "(0 1 1)", "terminations": ["half a plane of Ru, with W at 0.51 Å beneath it as cut", "half a plane of Ru, with Ru at 1.12 Å and Ru at 1.61 Å beneath it as cut"]}, "method": {"name": "r²SCAN on a slab", "program": "dft", "known_error": "In our r²SCAN tests, work functions were 0.2 eV too low on average and up to 0.7 (37 faces of 16 crystals), and five elements' mean surface energies within 21% of measurement; compounds' are untested."}, "notes": ["The surface stress is rough: in our test on one face of a metal, it went from 0.8 to 1.9 N/m with the mesh and the thickness.", "The cut leaves half of one plane on each side, and a face that ends in a whole plane can have very different values.", "The cut breaks 28.3 Ru–Ru (2.67 to 2.75 Å) and 28.3 W–Ru (2.69 to 2.77 Å) bonds per nm², for the two new faces together.", "The slab's two sides differ, so its energy and stress are their means, and any pair of numbers is in the order of the terminations.", "The slab is bare and stoichiometric. A learned potential (PET-OMat) chose its cut and starting positions, from which r²SCAN relaxed it, with its middle held. A reconstruction may have been missed, and no other thickness was tried.", "The values leave out spin–orbit coupling."], "caution": "The crystal's structure or ground state is in some doubt; see the notes after the results.", "structure": {"cell": {"a": 2.76, "b": 4.34, "c": 4.704}, "sites": [["W", "1a", 0, 0, 0], ["Ru", "1b", 0, 0.5, 0.3389], ["Ru", "1c", 0.5, 0, 0.4891], ["Ru", "1d", 0.5, 0.5, 0.8341]], "relaxed_in": "r²SCAN", "starting_structure": "a calculated one from the Alexandria database", "slab": {"atoms": 40, "thickness_A": 15.9, "surface_cell": {"a": 2.76, "b": 12.8, "gamma": 90.0}}}, "values": {"mean_surface_energy_J_per_m2": 3.26, "work_function_eV": [4.48, 4.52], "mean_tensile_surface_stress_averaged_over_directions_N_per_m": 2.6, "outer_atoms_move_out_from_slab_middle_A": [{"Ru": -0.13}, {"Ru": -0.21}]}, "ground_state": {"method": "r²SCAN", "program": "dft", "energy_above_hull_meV_per_atom": 40, "magnetic_order": "none"}, "notes_on_the_results": {"notes": ["Another cut of this face gives 3.26 J/m², as the mean of its two sides.", "The remaining notes are on the crystal's structure and ground state.", "The crystal lies 40 meV per atom above another structure of this formula, one from the Materials Project in space group P6_3/mmc."]}, "run_times": {"this_property": ["The learned potential PET-OMat, first guess at the structure, which DFT may not use (4 atoms): 13 s on 4 vCPUs (AMD EPYC).", "The learned potential PET-OMat, screening and relaxations of candidate slabs, 3 runs (at most 112 atoms): from 21 s (1 face) to 86 s (12 faces) on 16 vCPUs (AMD EPYC), summing to 2.2 min.", "r²SCAN relaxation in a fixed cell, 4 runs (cell with vacuum): from 20 s (12 atoms, 126 k-points, 6 steps) to 89 s (40 atoms, 42 k-points, 5 steps) on 16 vCPUs (AMD EPYC), summing to 3.0 min.", "r²SCAN single point, 4 runs: from 27 s (8 atoms, 2,100 k-points) to 1.9 min (40 atoms, 100 k-points, cell with vacuum) on 16 vCPUs (AMD EPYC), summing to 3.7 min.", "r²SCAN single point, 4 runs: from 29 s (4 atoms, 3,780 k-points) to 39 s (12 atoms, 260 k-points, cell with vacuum) on 4 vCPUs (AMD EPYC), summing to 2.2 min.", "Together these used 2.5 vCPU-hours.", "These runs were for 4 cuts of its faces together."]}}